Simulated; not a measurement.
{"formula": "Ba3Sc2NpO9", "space_group": "P-3m1", "property": "refractive index and optical absorption", "method": {"name": "r²SCAN by independent particles, moved to HSE06's gap, without excitons, local fields, phonons or spin–orbit coupling", "program": "dft", "known_error": "We have no test on magnets, and in our tests on 54 other crystals with direct gaps over 1.2 eV, it missed the refractive index measured below the gap by 3% on average."}, "notes": ["In a magnet one shift for all transitions is crude, and those within an ion's own shell, which colour many such crystals, are missing. With Np, spin–orbit coupling could lower the edge by anything from almost nothing to about 1.2 eV, and no value from this spectrum is corrected for that. If p, d or f levels of Np form a band edge, spin–orbit coupling mixes them, which can brighten a weak or forbidden transition, though not one that parity forbids. r²SCAN misplaces the f levels of Np, so the transitions from or to them are unreliable.", "Spin–orbit coupling, which is left out, splits a partly filled f shell, and may change the gap and this spectrum markedly.", "The onsets share the error of HSE06's gap. We have no test on such magnets, and in our tests on four magnetic dioxides of actinides HSE06 missed the measured gap by 0.3 eV on average.", "The remaining notes are on the crystal's structure and ground state.", "A partly filled 5f shell has several states in r²SCAN, and a calculation can end in one that is up to 0.1 eV per atom above the lowest, with another gap and another ranking of the magnetic orders.", "The ground state's moments on neptunium are the spins alone, without the orbital moments that spin–orbit coupling brings. The real moments on neptunium, and their order, may be quite different, or they may vanish.", "r²SCAN puts the filled 5f levels of neptunium too high and the empty ones too low, so the real gap may be much wider than r²SCAN's, as it was by 1.5 to 2 eV in our tests of three dioxides.", "With spin–orbit coupling a gap in r²SCAN is usually too narrow, so it needn't be nearer the real one than the gap without.", "r²SCAN can choose the wrong magnetic order, or give one to a crystal that really has none."], "caution": "The crystal's structure or ground state is in some doubt; see the notes after the results.", "structure": {"cell": {"a": 5.929, "c": 7.306}, "sites": [["Ba", "1a", 0, 0, 0], ["Ba", "2d", "1/3", "2/3", 0.3177], ["Sc", "2d", "1/3", "2/3", 0.8489], ["Np", "1b", 0, 0, 0.5], ["O", "3e", 0.5, 0, 0], ["O", "6i", 0.1641, 0.8359, 0.6629]], "relaxed_in": "r²SCAN", "starting_structure": "a calculated one from the Alexandria database"}, "values": {"refractive_index_at_long_wavelengths": 2.07, "electronic_permittivity": 4.27, "refractive_index_at_589_nm": 2.12, "birefringence_at_long_wavelengths": 0.0, "birefringence_at_589_nm": 0.001, "abbe_number": 27, "onset_of_direct_absorption_at_1_per_μm_eV": 3.99, "onset_above_band_gap_eV": 0.36, "onset_of_direct_absorption_at_10_per_μm_eV": 4.42, "direct_absorption_at_589_nm_per_μm": 0, "efficiency_of_an_ideal_solar_cell_0.5_μm_thick_by_direct_absorption_percent": 0.0}, "ground_state": {"method": "r²SCAN", "program": "dft", "energy_above_hull_meV_per_atom": 0, "magnetic_order": "ferromagnetic", "kind_of_order_is_decided_in_this_method": false}, "notes_on_the_results": {"notes": ["Every transition is moved up by 1.33 eV, which makes the least direct gap 3.63 eV, as in HSE06. That is also its band gap.", "The transition across r²SCAN's least direct gap, at M, is forbidden or nearly so: its Kane energy 2|p|²/m is under 0.01 eV. The first transition at that point whose mean Kane energy is 1 eV or more lies 2.27 eV higher.", "Direct absorption that is under 1 per μm, but can still matter in a thick piece, begins at the least direct gap of 3.63 eV.", "The polarisations' onsets lie close together: their spread, from where one reaches 1 per μm to where all do, is 0.01 eV.", "Up to 11 eV, the mean ε₂, smoothed by 0.1 eV, has 5 peaks, of which the lowest in energy and the most prominent are 2.3 at 4.8 eV, 7.0 at 8.2 eV, 5.2 at 8.9 eV and 5.0 at 9.6 eV.", "The remaining notes are on the crystal's structure and ground state.", "The magnetic order is undecided, since the lowest states are too close to rank with confidence."]}, "run_times": {"this_property": ["HSE06 single point with band energies, 2 runs (15 atoms, 36 k-points, bands at 3 k-points, spin-polarised): 2.0 to 2.1 min each on 16 vCPUs (Intel Xeon).", "PBEsol+U single point, 2 runs (15 atoms, 18 k-points, spin-polarised): 12 to 15 s each on 4 vCPUs (Intel Xeon).", "PBEsol+U search for the lowest filling of the orbitals (15 atoms, 18 k-points, spin-polarised, light settings): 2.6 min on 4 vCPUs (Intel Xeon).", "r²SCAN single point with independent-particle optics, 2 runs (15 atoms, 288 k-points, spin-polarised): 61 s (1 k-point for the optics, 60 empty bands) and 9.0 min (85 empty bands, k·p interpolation between the k-points) on 16 vCPUs (Intel Xeon).", "Together these used 4.0 vCPU-hours."]}}